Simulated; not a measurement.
{"formula": "Tm4O4(BO3)Cl", "space_group": "P2_1/c", "property": "point defect", "of": {"defect": "O vacancy", "site": ["O", "4e", 0.0765, 0.6205, 0.5928]}, "method": {"name": "r²SCAN supercell at one k-point, searched from several starting structures in PBEsol, corrected for its size, and set against HSE06's band edges", "program": "VASP 6.6.1, with our DFT code for the band edges and the permittivity, and pydefect 0.10.1 for the correction", "known_error": "Seven anion vacancies' levels were 0.6 eV from measured ones on average; formation energies were 0.5 eV off for Schottky and Frenkel pairs, nearly all in halides, and a like calculation of neutral oxygen vacancies was 0.8 eV off."}, "notes": ["Aligned by the mean electrostatic potential, HSE06's valence-band top lies 0.73 eV below r²SCAN's, and its conduction-band bottom 0.27 eV above r²SCAN's, whose gap is 5.53 eV with the supercell's settings. The 4f electrons of Tm are held in the core, so any band edge, level or trapping that they would bring is left out. Unless it is said below, a deep level stays put while those edges move, so its depth changes by that edge's shift.", "The remaining notes are on the crystal's structure and ground state.", "Tm is calculated as trivalent, with its 4f electrons held in the core, so their moment and levels are left out. Its PAW file is pslibrary's, regenerated with an added f projector that was set by agreement with VASP.", "Tm's empty 4f level may really lie below the conduction band, and narrow the gap.", "The gap in r²SCAN is usually too narrow, unless a real 4f level lies inside it."], "caution": "Some of these results are doubtful; see the notes after them.", "structure": {"cell": {"a": 8.403, "b": 7.875, "c": 11.953, "beta": 118.92}, "sites": [["Tm", "4e", 0.0677, 0.1403, 0.4184], ["Tm", "4e", 0.0722, 0.6169, 0.4067], ["Tm", "4e", 0.295, 0.1239, 0.7768], ["Tm", "4e", 0.3178, 0.6147, 0.7778], ["B", "4e", 0.3701, 0.1317, 0.0859], ["O", "4e", 0.04, 0.1226, 0.5971], ["O", "4e", 0.0765, 0.6205, 0.5928], ["O", "4e", 0.1809, 0.1176, 0.2825], ["O", "4e", 0.1874, 0.6374, 0.2716], ["O", "4e", 0.2705, 0.1091, 0.9559], ["O", "4e", 0.3869, 0.2072, 0.6334], ["O", "4e", 0.4415, 0.5022, 0.6674], ["Cl", "4e", 0.3802, 0.6552, 0.0293]], "relaxed_in": "r²SCAN", "starting_structure": "a calculated one from the Materials Project"}, "values": {"host_band_gap_eV": 6.53, "stable_charges": [2, 1, 0, -1], "further_charges_may_be_stable": true, "transition_levels": [{"charges": "+2/+1", "above_valence_band_eV": 3.99, "below_conduction_band_eV": 2.55}, {"charges": "+1/0", "above_valence_band_eV": 4.54, "below_conduction_band_eV": 1.99}, {"charges": "0/-1", "above_valence_band_eV": 5.77, "below_conduction_band_eV": 0.76}], "formation_energy_with_fermi_level_at_valence_band_top_eV": {"+2": -5.94, "+1": -1.96, "0": 2.59, "-1": 8.35}, "formation_energy_with_fermi_level_in_mid_gap_eV": 0.59, "growth_for_these_energies": {"favours_the_defect": "most", "chemical_potentials_from_elements_at_0_K_eV": {"O": -4.69}, "in_equilibrium_with": ["solid Tm₂O₃ from the Materials Project", "solid TmBO₃ (structure by analogy)", "solid B₆O from the Materials Project"]}, "opposite_growth": {"chemical_potentials_from_elements_at_0_K_eV": {"O": -1.36}, "in_equilibrium_with": ["Cl₂ gas at 1000 K and 1 bar", "solid Tm₂O₃ from the Materials Project", "solid TmOCl from the Materials Project"], "adds_to_formation_energy_eV": 3.33}, "unpaired_electrons": {"+2": 0, "+1": 1, "0": 0, "-1": 1}, "capture_of_a_carrier": {"charge_before": 1, "captures": "hole", "zero_phonon_line_eV": 3.99, "relaxation_energy_eV": 1.41, "mean_phonon_energy_meV": 45, "huang_rhys_factor": 31.7, "classical_barrier_to_nonradiative_capture_eV": 1.17, "emission_peak_if_radiative_eV": 2.57, "emission_width_at_300_K_eV": 0.71}}, "ground_state": {"method": "r²SCAN", "program": "our DFT code", "energy_above_hull_meV_per_atom": 2, "magnetic_order_without_4f_moments": "none"}, "notes_on_the_results": {"notes": ["Charges from +2 to −4 were calculated, in a supercell of 104 atoms whose images lie 11.5 Å apart. There, at one mean-value k-point, away from Γ, VASP relaxed 18 defect structures with PBEsol, and then, with r²SCAN, the best at each charge that the defect held. A relaxation stops, often at its first step in the second functional, once it is predicted to gain under 4 meV more in the first or 8 meV in the second, and that gain is counted. One that runs out of steps may have up to 50 meV left. The size correction (after Kumagai and Oba) uses a static permittivity of 9.2 to 12.7 by axis. Of three sites it is on the one that is lowest at a charge of +2, by 1.00 and 1.75 eV in PBEsol. Its other charges were started only there, and on another site its levels may differ. Of the seven sites that O has, only three were calculated.", "At a charge of +2, its 4 nearest Tm (at first 2.16 to 2.25 Å away) move by 0.1 to 0.3 Å outwards. At a charge of +1, with one unpaired electron and 75% of the atoms' spin on four Tm, its 4 nearest Tm (at first 2.16 to 2.25 Å away) move about 0.1 Å outwards. At a charge of 0, its 4 nearest Tm (at first 2.16 to 2.25 Å away) move by under 0.05 Å on average. At a charge of −1, with one unpaired electron and 57% of the atoms' spin on four Tm, its 4 nearest Tm (at first 2.16 to 2.25 Å away) move about 0.05 Å inwards. At a charge of −3, with one unpaired electron and 64% of the atoms' spin on three Tm and two B, its 4 nearest Tm (at first 2.16 to 2.25 Å away) move about 0.05 Å inwards.", "The competing phases have Tm only as trivalent, so a real phase with another valence could raise the defect's least cost. These energies put the crystal 2 meV per atom above its competing phases of other formulas, which is within the functional's error, so it is taken as level with them, which narrows the chemical potentials' range or fixes them.", "At a charge of +1 the defect can capture a hole from the valence-band top, which frees 3.99 eV. The atoms then move, by 5.2 amu^½ Å in mass-weighted distance, and give 1.41 eV to phonons, so the emission peaks at 2.57 eV. Of that relaxation, 0.33 eV is the correction for the cell's size, mostly for the ions' polarisation beyond it. The motion and its forces are only those within the cell. By the forces that set off that motion, the phonons' mean energy is 45 meV, and so the Huang–Rhys factor is 32. That makes the band 0.59 eV wide at half its height in the cold, and 0.71 eV at 300 K. The two states' parabolas cross 1.2 eV up, which is the classical barrier to capture without light. Any error in HSE06's gap passes into these energies. Stiff modes rule the phonons' mean energy, so the Huang–Rhys factor is a lower bound. The hole is taken from its band's edge, though by this method it first traps itself in this crystal, by 0.88 eV, which would lower the zero-phonon line by as much. In our tests in GaN, this method's emission peaks were 0.15 to 0.9 eV too low.", "At a charge of −3 or −4 the defect has more electrons than its kind usually holds. The extra electrons may be trapped on the host's atoms beside it, and no run shows whether they would be lower if trapped far away.", "At a charge of −3, but for the move of the conduction-band bottom to HSE06's, electrons are bound hardly more deeply than in the perfect crystal, if at all, and may lie on the host. So that charge isn't counted. Whether a charge more negative than −1 is stable isn't known, since that turns on an energy that this method can't give.", "These numbers aren't settled, and are only for information. With the Fermi level at the valence-band top, the formation energy came out at 14.43 eV at a charge of −2, 20.48 eV at −3 and 26.74 eV at −4. Counted from the valence-band top, the runs put the level (−1/−3) at 6.06 eV and the level (−3/−4) at 6.26 eV.", "Cl₂ and O₂ are taken as no richer than at 1000 K and 1 bar, and all else is at 0 K. With the Fermi level less than 2.97 eV above the valence-band top its energy is below zero, so it would form until it had pushed the Fermi level back.", "By this method, the last electron at a charge of −1 is bound hardly more deeply, if at all, than one that traps itself in the perfect crystal, which gains perhaps 0.82 eV with its self-interaction avoided. So it may belong or pass to the host, and that charge may not be stable. HSE06 often makes so wide a gap too narrow, by a few tenths of an eV or, in the widest, by over 2 eV, so levels may lie further from one edge or both than is given, and one just inside the true gap may be missed. The edges' error also passes into the formation energies of charged states, and of those with a shallow or localised carrier."]}, "run_times": {"this_property": ["Our DFT code, r²SCAN single point (52 atoms, 18 k-points): 16 s on 16 vCPUs (AMD EPYC).", "Our DFT code, HSE06 single point with band energies (52 atoms, 12 k-points, bands at 1 k-point): 3.5 min on 32 vCPUs (AMD EPYC).", "Our DFT code, r²SCAN single point with band energies (52 atoms, 30 k-points, bands at 4 k-points): 17 s on 16 vCPUs (AMD EPYC).", "Our DFT code, r²SCAN DFPT Γ-point phonons, permittivity and Born charges with their ground state (52 atoms, 18 k-points, 32-point k-mesh for the field's response in a reduced basis): 62 min on 16 vCPUs (AMD EPYC).", "pydefect, finite-size charge corrections, 24 runs: 2 to 4 s each on 4 vCPUs, summing to 60 s.", "Its runs, timed or not, include those on the perfect crystal, and any on an element, but not those behind its hull of competing phases."]}}